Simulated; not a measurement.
{"step": "Al(C2H5)3Cl* → Al(C2H5)3* + Cl*", "face": "NiAl(100)", "about": "Part of a network of reactions for the thermal atomic layer deposition of NiAl on itself. The slab was cut from the crystal at rev-vdW-DF2's lattice (a = 2.881 Å), and is 8.6 Å thick, with its lowest 57% of atoms held and Al outermost. In rev-vdW-DF2 its surface energy is 26% above that of the lowest face that was tried, (110), at chemical potentials midway between those of the film's equilibria with its two neighbouring solids. In rev-vdW-DF2's tests of this slab with Cl, CO and an adatom, a finer k-mesh than the energies' moved an energy of adsorption by up to 0.02 eV (1.4%), a wider cell (where the site was the same) by 0.007 eV (0.4%), and more held layers by 0.03 eV (1.9%), where the percentages are of those energies' mean size.", "method": "Plane-wave PAW DFT in our DFT code. rev-vdW-DF2 made the structures and vibrations, from starts that learned potentials proposed, and r²SCAN+rVV10, optB88-vdW and RPBE are single points on those structures. optB88-vdW is close kin to rev-vdW-DF2, so their agreement shows little, and RPBE has no dispersion, so it binds large fragments too weakly. A star marks what is adsorbed. Each fragment is alone in its cell on a clean face, where a film that grows is crowded and rough. Energies are electronic, with no zero-point energy unless they say so. The slab is Al48Ni36, with its lowest 48 atoms held, in a cell of 1.00 nm² by 30 Å, with a dipole correction. Its k-mesh is 2×2 shifted for structures and 3×3 shifted for energies, which are extrapolated from a Gaussian smearing of 0.2 eV. Each energy had a search for lower electronic states. rev-vdW-DF2's also tested for a magnet, and the other methods have spin only where it found one. Wavenumbers are with the slab held still, so by the reduced mass the stretch of a bond to one of its atoms is too low, by up to about half where that atom is much the lighter. Reactants and products are each at their lowest found, and apart, from runs that aren't among those timed here. For a metal complex that any cycle doses, a whole silane, H2, O2, O3 and N2O, that is only among the forms in which it lands from the gas. Atoms count as bonded within 1.22 times the sum of their covalent radii plus 0.1 Å, and hollows of different stacking aren't told apart.", "search": "The learned potential PET-MAD began 18 scans and 40 guesses with the bonds half made, and refined the lowest, which it also tried at 24 other places. Another learned potential climbed from 32 copies of the lowest tops. DFT tried 4 of the lowest paths, and a lower one may exist. Moves between sites and conformers are taken to be faster than the step. One calculator jumped between all these structures, which is the likely cause of any warning on its trajectory's energy.", "known_errors": ["Against 15 barriers of small molecules on Ru, Rh, Ir and NiAl, derived from measurements (three are those of functionals that match molecular beams, one of them RPBE), the mean absolute error was 0.41 eV (46% of the mean size) in rev-vdW-DF2, 0.50 (55%) in r²SCAN+rVV10, 0.35 (39%) in optB88-vdW and 0.16 (18%) in RPBE. On average rev-vdW-DF2 put the 7 from the gas 0.56 eV (77%) too low, the 5 splittings on the surface 0.29 eV (31%) too low and the 3 recombinations 0.28 eV (22%) too high. In rev-vdW-DF2, 29 differences between them of over 0.2 eV (0.87 on average) were 58% off, and 86% had the right sign. So rev-vdW-DF2 missed our pass mark (0.2 eV and 25%, with differences under 50% off and 85% right in sign). RPBE met it. Trends between faces are barely tested. No measured case had a halogen, a precursor or a large ligand, or was on Mo or a silicide.", "In all 26 whole reactions that were checked against tabulated enthalpies (of metal halides, carbonyls and RuO₄), all four methods put the way from the gaseous precursor to the film too far uphill, by a mean 1.6 to 1.9 eV a molecule (47% to 57% of the mean size). Their spread doesn't show this error, and how it's shared among the steps is unknown.", "A random 162 steps were searched again on PET-MAD alone, about three times as hard and from another seed. In rev-vdW-DF2 its top was over 0.1 eV lower (about 14% of a typical barrier) in 24, and that much higher in 11. Only 10 of the lower ones were converged saddles that lead to the products, and those were at most 0.5 eV lower.", "As a test of the program alone, VASP made r²SCAN+rVV10 single points on the same structures for 1099 steps of smaller fragments without spin. Its barriers differed from our DFT code's by a mean 0.004 eV (0.6% of their mean size), and by at most 0.03."], "outcome": "The top is a saddle that was converged on DFT's forces, with a negative curvature along its mode. DFT relaxations from its two sides gave the structures before and after it. Those could stop at 0.05 eV/Å, so either may be a shelf and no true minimum.", "top_above_the_reactants_eV": {"rev-vdW-DF2": 0.63, "r²SCAN+rVV10": 0.75, "optB88-vdW": 0.64, "RPBE": 0.55, "range": "0.20 eV, 31% of their mean size (0.12 eV without RPBE)"}, "reaction_energy_eV": {"rev-vdW-DF2": -0.11, "r²SCAN+rVV10": -0.16, "optB88-vdW": -0.02, "RPBE": 0.07, "range": "0.23 eV, of values near zero (0.14 eV without RPBE)", "signs": "differ, but only by RPBE's"}, "rates": {"about": "By transition-state theory, at kT/h over the highest in free energy of the top and the two sides, with no tunnelling, diffusion or count of equivalent paths. Where two fragments meet, a constant is per site, and is to be multiplied by both coverages. The adsorbate's atoms vibrate harmonically on a rigid slab, with imaginary modes and those under 50 cm⁻¹ raised to that, which understates the entropy of what is loosely bound.", "°C": [200, 300, 400], "forward": {"rev-vdW-DF2_zero_point_change_to_the_top_eV": -0.06, "rev-vdW-DF2_prefactor_over_the_top_at_300_°C_per_s": "1.5e+13", "log10_rate_constant_per_s": {"rev-vdW-DF2": [7.0, 8.2, 8.9], "r²SCAN+rVV10": [5.8, 7.1, 8.1], "optB88-vdW": [6.9, 8.1, 8.9], "RPBE": [7.9, 8.9, 9.6], "range": [2.1, 1.8, 1.5], "range_without_RPBE": [1.2, 1.1, 0.8]}}, "backward": {"rev-vdW-DF2_zero_point_change_to_the_top_eV": -0.02, "rev-vdW-DF2_prefactor_over_the_top_at_300_°C_per_s": "2.7e+13", "log10_rate_constant_per_s": {"rev-vdW-DF2": [5.8, 7.1, 8.1], "r²SCAN+rVV10": [4.0, 5.6, 6.8], "optB88-vdW": [6.6, 7.8, 8.7], "RPBE": [8.5, 9.4, 10.0], "range": [4.5, 3.8, 3.2], "range_without_RPBE": [2.6, 2.2, 1.9]}}}, "in_rev-vdW-DF2": {"apart": {"Al(C2H5)3Cl*": "C to 1 Al; Cl to 1 Al", "Al(C2H5)3*": "Al to 3 Al; C to 1 Al (×2); H to 1 Al", "Cl*": "Cl to 2 Al"}, "along_the_path": {"before": {"eV_against_the_top_on_the_structures_mesh": -0.38, "parting_Al1–Cl23_Å": 2.44, "bonded": "C to 1 Al; Cl to 1 Al"}, "top": {"eV_against_the_top_on_the_structures_mesh": 0.0, "parting_Al1–Cl23_Å": 3.1, "bonded": "Cl to 1 Al"}, "after": {"eV_against_the_top_on_the_structures_mesh": -0.31, "parting_Al1–Cl23_Å": 3.77, "bonded": "Al to 1 Al; C to 1 Al; Cl to 1 Al"}}, "at_the_top": {"bonds_to_the_slab_Å": {"Cl23–Al(s)": [2.22]}, "own_bonds_Å": {"Al1–C2": 1.97, "C2–C5": 1.54, "Al1–C9": 2.03, "C9–C12": 1.53, "Al1–C16": 2.02, "C16–C19": 1.53}, "bader_charge_e": -1.06, "bader_charges_e": {"Al1": 2.14, "C2": -0.65, "C5": 0.04, "C9": -0.69, "C12": 0.03, "C16": -0.63, "C19": 0.03, "Cl23": -0.86}, "work_function_eV": {"clean": 4.22, "with_it": 4.17}, "largest_move_of_a_slab_atom_Å": 0.1, "wavenumbers_cm-1": "56i 36 45 51 54 60 65 78 84 86 103 120 140 144 183 193 209 240 265 282 315 470 553 587 620 637 737 784 861 887 899 911 933 966 980 996 1056 1102 1175 1189 1197 1214 1345 1353 1358 1363 1390 1396 1432 1437 1437 1446 1448 1458 2695 2716 2814 2892 2892 2917 2919 2937 2955 2968 2970 2971 2984 2992 3004", "structure_Å": "Al1 0.00 0.00 3.27; C2 0.07 0.98 4.98; H3 1.02 1.52 5.09; H4 0.09 0.20 5.77; C5 -1.12 1.92 5.21; H6 -1.11 2.37 6.22; H7 -1.12 2.75 4.48; H8 -2.09 1.40 5.11; C9 1.67 -0.90 2.54; H10 2.13 -0.08 1.94; H11 1.22 -1.70 1.91; C12 2.71 -1.50 3.50; H13 2.26 -2.31 4.10; H14 3.08 -0.73 4.19; H15 3.58 -1.92 2.97; C16 -1.71 -1.04 3.00; H17 -1.52 -1.73 2.14; H18 -2.54 -0.38 2.70; C19 -2.08 -1.87 4.23; H20 -1.29 -2.58 4.52; H21 -2.26 -1.22 5.10; H22 -3.00 -2.46 4.07; Cl23 1.08 2.74 2.31; Al(s) 1.14 2.81 0.09"}}, "run_times": ["a search for a fragment's poses with the learned potential PET-MAD (107 atoms): 932 s on 16 vCPUs (AMD EPYC).", "a search for a step's saddles with the learned potential PET-MAD (107 atoms): 1,694 s on 16 vCPUs (AMD EPYC).", "rev-vdW-DF2 search for a saddle and its ends in our DFT code, with the learned potential PET-MAD choosing the steps, 2 runs (107 atoms): 736 to 1,158 s each on 16 vCPUs (AMD EPYC, Intel Xeon).", "rev-vdW-DF2 relaxation of a slab in our DFT code (84 atoms): 53 s on 16 vCPUs (Intel Xeon).", "rev-vdW-DF2 single point on a slab in our DFT code, with a search for lower electronic states, 3 runs (84 to 107 atoms): 39 to 334 s each on 16 vCPUs (AMD EPYC).", "r²SCAN+rVV10 single point on a slab in our DFT code, with a search for lower electronic states, 2 runs (84 to 107 atoms): 215 to 488 s each on 16 vCPUs (Intel Xeon).", "optB88-vdW single point on a slab in our DFT code, with a search for lower electronic states, 2 runs (84 to 107 atoms): 46 to 180 s each on 16 vCPUs (AMD EPYC, Intel Xeon).", "RPBE single point on a slab in our DFT code, with a search for lower electronic states, 2 runs (84 to 107 atoms): 40 to 63 s each on 16 vCPUs (AMD EPYC).", "searches for saddles and their ends with a learned potential, and not DFT (107 atoms): 30 s on one shared H100.", "rev-vdW-DF2 force constants of an adsorbate by finite differences in our DFT code, 4 runs (107 atoms): 398 to 568 s each on 16 vCPUs (AMD EPYC)."]}